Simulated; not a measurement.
{"formula": "HfZrO4", "space_group": "P2_1", "property": "a dopant's or impurity's charge states, levels and formation energy", "of": {"defect": "Sc on Hf's site"}, "series": ["Guests on Hf's site in HfZrO4 (P2_1)", "Sc on Hf's site in different crystals"], "results": {"r²SCAN": {"method": {"name": "r²SCAN supercell at one k-point, searched from several starting structures in PBEsol, corrected for its size, and set against HSE06's band edges, with the energies of the states that are stable or nearly so from a larger supercell of 192 atoms", "program": "VASP 6.6.1 for the supercells and the alignment of the band edges, and our DFT code for the host's permittivities, gap in HSE06 and competing phases, with our own scripts for the search, the relaxations and the size correction", "known_error": "As it's run here, 23 levels of single acceptors were 0.20 eV from measured ones on average, or 48% of their mean depth, and mostly too deep. It gave no value for 1 more, which may be the harder ones. The tests of the method as it's run here weren't blind: the calculation, and our rules for which values count, were refined after results on those cases had been seen, though nothing was fitted to them. With earlier builds and no larger supercell, a blind test missed our pass mark on 15 acceptors, whose depths were 0.20 eV from measured ones on average (75% of the mean depth), and mostly too large. Localised holes have come out as much as 0.8 eV too deep, which for Zn in Ga₂O₃ was 108% of the measured depth. Formation energies were checked only for 8 interstitial 3d metals in Si, and were 0.43 eV (16%) from measured ones on average, and mostly too low.", "formation_energies": "They are VASP's, all lowered by 0.26 eV, which is our DFT code's difference from it on single points at a charge of −1, each with its own elements. That is because VASP's PAW files here are lighter."}, "values": {"host_band_gap_in_HSE06_eV": 5.71, "stable_charges": [1, 0, -1], "transition_levels": [{"charges": "+1/0", "rests_on": "the carrier's orbital in the distorted cell without it, which avoids self-interaction", "above_valence_band_eV": 0.87, "below_conduction_band_eV": 4.83}, {"charges": "0/-1", "rests_on": "the carrier's orbital in the distorted cell without it, which avoids self-interaction", "above_valence_band_eV": 0.91, "below_conduction_band_eV": 4.8, "kind": "hole localised at the defect"}], "formation_energy_with_fermi_level_at_valence_band_top_eV": {"+1": 0.7, "0": 1.57, "-1": 2.48}, "formation_energy_with_fermi_level_in_mid_gap_eV": -0.37, "growth_for_these_energies": {"favours_the_defect": "most", "chemical_potentials_from_elements_at_0_K_eV": {"Sc": -8.01, "Hf": -9.21}, "in_equilibrium_with": ["the phases into which the crystal would decompose, in its place", "O₂ gas at 1000 K and 1 bar", "solid HfO₂ from the Materials Project", "solid Sc₂O₃ from the Materials Project"]}, "unpaired_electrons": {"+1": 0, "0": 1, "-1": 0}, "capture_of_a_carrier": {"charge_before": 0, "captures": "electron", "zero_phonon_line_eV": 4.8, "relaxation_energy_eV": 1.12, "mean_phonon_energy_meV": 53, "huang_rhys_factor": 20.9, "classical_barrier_to_nonradiative_capture_eV": 3.02, "emission_peak_if_radiative_eV": 3.68, "emission_width_at_300_K_eV": 0.65}, "further_charges_may_be_stable": true}, "bader_charges": {"method": "Bader's partition of r²SCAN's density in our DFT code, on VASP's structures and spins, in units of e. They are usually much smaller than formal charges.", "by_the_cell's_charge": {"+1": {"guest": 2.11, "atom_that_it_replaces": 2.74, "nearest_neighbours": [{"element": "O", "count": 7, "mean_charge": -1.18, "in_the_perfect_crystal": -1.36}]}, "−1": {"guest": 2.14, "atom_that_it_replaces": 2.74, "nearest_neighbours": [{"element": "O", "count": 7, "in_the_perfect_crystal": -1.36}]}}}, "second_code": {"method": "Our DFT code repeated the stable states in r²SCAN as single points on VASP's structures and spins, with its own PAW files and its own energies of the elements. It then searched each for a lower electronic state, with the spin free and the atoms held. The structures, the band edges, any change in a larger supercell and any hydrogen-like estimate are taken from the first calculation, so those aren't checked. For a localised carrier only the closed shell at its structure was repeated, since its energy is taken from that.", "levels_above_valence_band": {"(+1/0)": {"VASP_eV": 0.87, "dft_eV": 0.94, "difference_as_percent_of_the_gap": 1.2}, "(0/−1)": {"VASP_eV": 0.91, "dft_eV": 0.92, "difference_as_percent_of_the_gap": 0.1}}, "formation_energy_from_the_elements_in_mid_gap": {"dft_eV": 0.83, "difference_as_percent": -23.5}, "search_by_charge": {"+1": "It found no state more than 0.05 eV lower.", "−1": "It found no state more than 0.05 eV lower."}}}, "HSE06": {"method": {"name": "HSE06 supercell at one k-point, with the atoms relaxed from where r²SCAN left them after a search in PBEsol, and corrected for its size, with r²SCAN's changes of energy in a larger supercell of 192 atoms", "program": "Our DFT code, after the semilocal runs in VASP 6.6.1, with our own scripts for the search, the relaxations and the size correction", "known_error": "As it's run here, 22 levels of single acceptors were 0.12 eV from measured ones on average, or 29% of their mean depth. It gave no value for 2 more, which may be the harder ones. The tests of the method as it's run here weren't blind: the calculation, and our rules for which values count, were refined after results on those cases had been seen, though nothing was fitted to them. It usually binds a localised hole less deeply than the study in r²SCAN does."}, "values": {"host_band_gap_eV": 5.74, "stable_charges": [1, -1], "transition_levels": [{"charges": "+1/-1", "above_valence_band_eV": 1.06, "below_conduction_band_eV": 4.67}], "further_charges_may_be_stable": true}}, "DD-RSH-CAM": {"method": {"name": "DD-RSH-CAM supercell at one k-point, with the atoms relaxed from where r²SCAN left them after a search in PBEsol, and corrected for its size, with r²SCAN's changes of energy in a larger supercell of 192 atoms", "program": "Our DFT code, after the semilocal runs in VASP 6.6.1, with our own scripts for the search, the relaxations and the size correction", "known_error": "As it's run here, 20 levels of single acceptors were 0.53 eV from measured ones on average, or 122% of their mean depth, and mostly too deep. We count that as a miss. It gave no value for 4 more, which may be the harder ones. The tests of the method as it's run here weren't blind: the calculation, and our rules for which values count, were refined after results on those cases had been seen, though nothing was fitted to them. Localised holes have come out over 1 eV too deep, which for Li in MgO is over 150% of the measured depth."}, "values": {"host_band_gap_eV": 6.72, "stable_charges": [1, -1], "transition_levels": [{"charges": "+1/-1", "above_valence_band_eV": 1.75, "below_conduction_band_eV": 4.97}], "further_charges_may_be_stable": true}}}, "formation_energy_from_the_elements_in_mid_gap": {"about": "The guest comes from its element at 0 K, and any atom that it replaces returns to its own, so no compound limits their chemical potentials. The Fermi level is in the middle of HSE06's gap, and each method has its own lowest charge there. The elements have r²SCAN's structures and magnetic orders in each method, but for weak moments and moves worth under 0.05 eV, and any change that r²SCAN found in a larger supercell is added in each. Unless it's noted otherwise, the r²SCAN and rev-vdW-DF2 values are VASP's, shifted by our DFT code's difference from it on single points in r²SCAN. The HSE06 value comes from the same code and supercells as its levels, with no dispersion forces. The rev-vdW-DF2 value comes from single points in VASP on r²SCAN's structures and spins, at each charge within 0.5 eV of the lowest in r²SCAN. HSE06's and rev-vdW-DF2's formation energies haven't been checked against measurements. HSE06's value rests on elemental Hf and Sc, and a hybrid is poorly suited to a metal with partly filled d bands. The shift of VASP's values is 0.26 eV downwards.", "r²SCAN": {"program": "VASP, shifted towards our DFT code", "charge": -1, "energy_eV": 0.83}, "HSE06": {"program": "our DFT code", "charge": -1, "energy_eV": 0.75, "by_charge_with_fermi_level_at_valence_band_top_eV": {"+1": 1.49, "−1": 3.62}}, "rev-vdW-DF2": {"program": "VASP, shifted towards our DFT code", "charge": -1, "energy_eV": 0.62}, "agreement": {"on_the_sign": "they agree", "spread_eV": 0.21, "spread_as_percent_of_the_mean_size": 29}}, "explaining_quantities": {"about": "These are for the first supercell, and the charges that came out stable, except those whose energy is only an estimate. Each functional relaxes from the last one's structure, and stops once it's predicted to gain under 8 meV more (16 in r²SCAN, after its first step), so distances may be a few hundredths of an Å off its own minimum, or still the last one's. One k-point can split bonds that should be equal, by as much as 6% for a soft centre in a narrow gap, and so a splitting of that size doesn't show a real distortion. A guest's move off its site may be false too. Orbitals are Kohn–Sham ones at the supercell's one k-point, which misses the band edges, and count from that functional's own valence-band top with no correction for the cell's charge, so they aren't transition levels. The nearest atoms needn't all be bonded.", "host_band_edges_on_r²SCAN's_structure_with_the_mean_potentials_aligned": {"r²SCAN": {"valence_band_top_eV": 0.0, "conduction_band_bottom_eV": 4.57}, "HSE06": {"valence_band_top_eV": -0.73, "conduction_band_bottom_eV": 4.98}}, "host_static_permittivity_in_r²SCAN_principal_values": [20.5, 24.6, 25.8], "r²SCAN": {"moments_and_shares": "within VASP's atomic spheres", "nearest_atoms_of_the_replaced_atom_Å": {"O": [2.03, 2.11, 2.13, 2.13, 2.14, 2.23, 2.25]}, "by_charge": {"+1": {"no_atom_moved_in_this_functional": true, "nearest_atoms_Å": {"O": [2.0, 2.04, 2.08, 2.15, 2.23, 2.24, 2.26]}, "guest_off_its_site_Å": 0.28, "largest_move_of_a_host_atom_Å": 0.88, "the_cell's_moment_μB": 0, "highest_filled_orbital": {"eV": -0.06, "percent_on_the_guest": 0}, "lowest_empty_orbital": {"eV": 3.42, "percent_on_the_guest": 2}}, "0": {"nearest_atoms_Å": {"O": [2.1, 2.14, 2.14, 2.15, 2.15, 2.19, 2.31]}, "guest_off_its_site_Å": 0.14, "largest_move_of_a_host_atom_Å": 0.09, "percent_of_the_trapped_carrier_on_the_guest": 1}, "-1": {"no_atom_moved_in_this_functional": true, "nearest_atoms_Å": {"O": [2.06, 2.13, 2.16, 2.18, 2.2, 2.25, 2.33]}, "guest_off_its_site_Å": 0.03, "largest_move_of_a_host_atom_Å": 0.07, "the_cell's_moment_μB": 0, "highest_filled_orbital": {"eV": -0.05, "percent_on_the_guest": 0}, "lowest_empty_orbital": {"eV": 4.61, "percent_on_the_guest": 1}}}}, "HSE06": {"moments_and_shares": "Hirshfeld's and Voronoi's, in our DFT code", "nearest_atoms_of_the_replaced_atom_Å": {"O": [2.04, 2.12, 2.14, 2.14, 2.14, 2.23, 2.26]}, "by_charge": {"+1": {"nearest_atoms_Å": {"O": [2.0, 2.04, 2.07, 2.14, 2.2, 2.26, 2.26]}, "guest_off_its_site_Å": 0.29, "largest_move_of_a_host_atom_Å": 0.93, "the_cell's_moment_μB": 0, "highest_filled_orbital": {"eV": -0.07, "percent_on_the_guest": 0}, "lowest_empty_orbital": {"eV": 5.32, "percent_on_the_guest": 2}}, "-1": {"nearest_atoms_Å": {"O": [2.06, 2.13, 2.16, 2.17, 2.2, 2.25, 2.34]}, "guest_off_its_site_Å": 0.03, "largest_move_of_a_host_atom_Å": 0.06, "the_cell's_moment_μB": 0, "highest_filled_orbital": {"eV": -0.08, "percent_on_the_guest": 0}, "lowest_empty_orbital": {"eV": 5.79, "percent_on_the_guest": 1}}}}, "DD-RSH-CAM": {"moments_and_shares": "Hirshfeld's and Voronoi's, in our DFT code", "nearest_atoms_of_the_replaced_atom_Å": {"O": [2.04, 2.11, 2.12, 2.12, 2.15, 2.24, 2.3]}, "by_charge": {"+1": {"nearest_atoms_Å": {"O": [2.0, 2.03, 2.07, 2.14, 2.18, 2.28, 2.29]}, "guest_off_its_site_Å": 0.29, "largest_move_of_a_host_atom_Å": 0.97, "the_cell's_moment_μB": 0, "highest_filled_orbital": {"eV": -0.06, "percent_on_the_guest": 0}, "lowest_empty_orbital": {"eV": 6.41, "percent_on_the_guest": 2}}, "-1": {"nearest_atoms_Å": {"O": [2.06, 2.13, 2.14, 2.17, 2.18, 2.25, 2.38]}, "guest_off_its_site_Å": 0.03, "largest_move_of_a_host_atom_Å": 0.06, "the_cell's_moment_μB": 0, "highest_filled_orbital": {"eV": -0.08, "percent_on_the_guest": 0}, "lowest_empty_orbital": {"eV": 6.78, "percent_on_the_guest": 1}}}}}, "structure": {"host": {"relaxed_in": "r²SCAN", "relaxed_by": "our DFT code", "cell": {"a": 5.051, "b": 5.078, "c": 5.266, "beta": 90.03}, "sites": [["Hf", "2a", 0.2324, 0, 0.032], ["Zr", "2a", 0.234, 0.501, 0.4687], ["O", "2a", 0.0368, 0.2497, 0.7328], ["O", "2a", 0.0386, 0.7501, 0.7708], ["O", "2a", 0.428, 0.1385, 0.3663], ["O", "2a", 0.4337, 0.6431, 0.1328]], "starting_structure": "an ordered model of a disordered alloy, made by putting other elements into a structure from the Materials Project or the Crystallography Open Database and relaxing it with the learned potential PET-OMat"}, "defect_in_r²SCAN": {"supercell_vectors_Å": [[-0.005, 0.0, 10.532], [10.099, 0.0, 5.265], [-0.002, 10.155, 5.266]], "the_16_nearest_atoms_from_the_guest_by_charge_Å": {"+1": [["O", -0.8, -1.18, -1.4], ["O", 1.77, 1.01, 0.01], ["O", -1.17, -1.16, 1.28], ["O", -1.14, 1.43, 1.12], ["O", 1.23, -1.77, 0.57], ["O", -0.75, 1.41, -1.58], ["O", 1.43, 0.94, 1.48], ["O", 1.92, -1.58, -2.01], ["Hf", -2.12, -2.44, -0.32], ["O", -3.08, 0.85, -0.82], ["Zr", 0.27, -2.4, 2.31], ["Zr", -2.1, 0.14, -2.63], ["Hf", -2.07, 2.67, -0.31], ["Zr", -2.11, 0.16, 2.66], ["Zr", 0.2, 2.76, 2.31], ["O", 1.27, 0.86, -3.43]], "0": [["O", -0.89, -1.22, -1.45], ["O", -1.28, -1.24, 1.19], ["O", -1.32, 1.34, 1.02], ["O", 1.75, 0.82, -0.93], ["O", 1.11, 0.77, 1.68], ["O", 1.15, -1.8, 0.49], ["O", -0.89, 1.35, -1.64], ["Zr", 0.13, -2.48, 2.22], ["Hf", -2.22, -2.49, -0.41], ["O", 1.86, -1.79, -2.16], ["Zr", 0.13, 2.58, 2.22], ["Zr", -2.24, 0.07, 2.57], ["Hf", -2.21, 2.59, -0.4], ["O", -3.26, 0.8, -0.93], ["Zr", -2.23, 0.06, -2.69], ["O", 1.16, 3.36, 0.48]], "-1": [["O", 1.69, 0.77, -0.89], ["O", -1.0, -1.25, -1.4], ["O", 0.99, 0.75, 1.76], ["O", 1.03, -1.85, 0.55], ["O", -1.42, 1.31, 1.06], ["O", -1.39, -1.27, 1.23], ["O", -1.05, 1.32, -1.61], ["O", 1.71, -1.83, -2.1], ["Zr", 0.0, -2.5, 2.27], ["Zr", -0.01, 2.55, 2.28], ["Hf", -2.34, -2.5, -0.34], ["Hf", -2.34, 2.54, -0.34], ["Zr", -2.35, 0.03, 2.6], ["O", 1.02, 3.32, 0.53], ["Zr", -2.36, 0.03, -2.63], ["O", -3.41, 0.76, -0.87]]}}}, "notes": {"on all the methods": ["Charges from +1 to −1 were calculated, in a supercell of 96 atoms whose images lie 10.5 Å apart. There, at one mean-value k-point, away from Γ, VASP relaxed 42 defect structures with PBEsol, and then, with r²SCAN, the best at each charge that the defect held. A relaxation stops, often at its first step in the second functional, once it is predicted to gain under 4 meV more in the first or 8 meV in the second (16 after its first step), and that gain is counted. One that runs out of steps may have up to 50 meV left. The size correction (after Kumagai and Oba) uses a static permittivity of 20 to 26 by axis. Of the structures in PBEsol, 16 began from random distortions, at charges of +1 and −1, and ten of these came to no usable end. Where PBEsol left other forms near the best there, the lowest few were relaxed in r²SCAN too. That stage found no clearly lower state that is counted.", "The search didn't go past a charge of +1, at which two O are bonded to each other. Such a state can often take a further hole, so a higher charge may be stable.", "This Sc has no valence electron left to give once the defect's charge is −1, so at +1 the further holes are on the host's atoms.", "Only the nearest neighbours are listed, so longer bonds may be left out.", "Every value leaves out spin–orbit coupling, which in r²SCAN narrows the host's gap by 0.03 eV (1%).", "The host was relaxed with its symmetry kept. On a coarser k-mesh that both codes took, VASP's gap with the supercell's PAW files differs from our DFT code's in HSE06 by −0.027 eV (−0.5%), and in DD-RSH-CAM by −0.045 eV (−0.7%). The conduction-band bottom is set by our DFT code's gap, so depths below it from VASP's cells would change by as much against VASP's own.", "DD-RSH-CAM's share of exact exchange comes from the electronic permittivity in r²SCAN, and wasn't made self-consistent. Fitted to the screening in the random-phase approximation on r²SCAN's bands, its inverse range is 1.51 Å⁻¹.", "The search can still miss a lower structure. In 91 settled defects of a random sample, twelve further random starting structures at each charge that they held lowered the least energy at some Fermi level by over 0.1 eV in 11, in r²SCAN's first supercell. The median of those falls was 0.4 eV (17% of the gap), and the largest 1.9 eV. Counting unstable charges too, 27 of 424 states fell by over 0.1 eV. This record's values include no such further random structures.", "To scale any error here, 0.1 eV is 1.8% of this crystal's gap in HSE06. The tests and other runs of ours that the methods' notes cite mostly used earlier builds of the programs."], "on r²SCAN": ["Aligned by the mean electrostatic potential, HSE06's valence-band top lies 0.73 eV below r²SCAN's, and its conduction-band bottom 0.41 eV above r²SCAN's, whose gap is 4.57 eV with the supercell's settings. Unless it is said below, a deep level stays put while those edges move, so its depth changes by that edge's shift.", "With r²SCAN, VASP also relaxed the states that are stable or nearly so in a larger supercell, of 192 atoms whose images lie 14.3 Å apart, and corrected them likewise. That changed their energies by −0.01 eV at +1, +0.02 eV at 0 with the hole trapped and +0.01 eV at −1. The results include those changes, while the structures and the relaxation that follows a capture are the first cell's. Any other charge takes the change of the nearest one that was repeated without a trapped carrier. Counting from the valence-band top, the first cell alone gave (+1/0) at 0.84 eV; (0/−1) at 0.91 eV.", "At the level (0/−1) the hole is localised on a single O (one with 1 Hf, 1 Sc and 1 Zr neighbours). Its energy is taken from the orbital that it empties, in the distorted cell with that orbital filled, since r²SCAN would spread it out, and moves with the valence-band top from r²SCAN to HSE06.", "At a charge of −1, it has 7 O at 2.06 to 2.33 Å, where Hf had 7 O at 2.03 to 2.25 Å. At a charge of +1, it has 7 O at 2.00 to 2.26 Å, where Hf had 7 O at 2.03 to 2.25 Å, and lies 0.3 Å off the site, and one O atom has moved 0.9 Å off its site, and two O have formed a bond of 1.51 Å. At a charge of 0 the defect has the localised hole. 71% of its orbital is on one O, with 7% on another O nearby. The first O's bond to Sc, of 2.06 Å, lengthens by 0.09 Å, its bond to Hf, of 2.10 Å, lengthens by 0.12 Å, and its bond to Zr, of 2.12 Å, lengthens by 0.16 Å.", "These energies put the crystal 19 meV per atom above its competing phases of other formulas, which is within the functional's error, so it is taken as level with them, which narrows the chemical potentials' range or fixes them.", "At a charge of 0 the defect can capture an electron from the conduction-band bottom, which frees 4.80 eV. The atoms then move, by 2.4 amu^½ Å in mass-weighted distance, and give 1.12 eV to phonons, so the emission peaks at 3.68 eV. Of that relaxation, 0.31 eV is the correction for the cell's size, mostly for the ions' polarisation beyond it. The motion and its forces are only those within the cell. By the forces that set off that motion, the phonons' mean energy is 53 meV, and so the Huang–Rhys factor is 21. That makes the band 0.58 eV wide at half its height in the cold, and 0.65 eV at 300 K. The two states' parabolas cross 3.0 eV up, which is the classical barrier to capture without light. Any error in HSE06's gap passes into these energies. Stiff modes rule the phonons' mean energy, so the Huang–Rhys factor is a lower bound. The electron is taken from its band's edge, though by this method it first traps itself in this crystal, by 0.38 eV, which would lower the zero-phonon line by as much. In our tests of an earlier version of this method in GaN, emission peaks were 0.15 to 0.9 eV too low, or 4 to 26% of its gap.", "Where Sc has a partly filled d or f shell, its levels are less sure, since r²SCAN misplaces such a shell.", "By this method a hole also traps itself in the perfect crystal, by 0.58 eV, so no more than the rest of its depth binds it to the defect.", "O₂ is taken as no richer than at 1000 K and 1 bar, and all else is at 0 K. With the Fermi level less than 3.22 eV below the conduction-band bottom its energy is below zero, so it would form until it had pushed the Fermi level back.", "The charge 0 is stable by only 0.02 eV, which is within this method's error, so it may not be stable at all. HSE06 often makes so wide a gap too narrow, by a few tenths of an eV or, in the widest, by over 2 eV, so levels may lie further from one edge or both than is given, and one just inside the true gap may be missed. The edges' error also passes into the formation energies of charged states, and of those with a shallow or localised carrier.", "The chemical potentials rest on energies at 0 K in r²SCAN, by our DFT code, of the elements, the host and any competing phases, each relaxed within its symmetry and searched for lower magnetic states in small cells. Those phases were picked from lists of known and predicted crystals by earlier calculations and learned potentials' estimates, so one may have been missed. Unmeasured cells that seem to be only the host with a little of the guest weren't counted."], "on HSE06": ["Our DFT code then relaxed the perfect cell and four of the defect's structures in HSE06, on the same lattice. The perfect cell's atoms moved by up to 0.02 Å, which gained 0.13 eV, and the defect's structures were given the same moves beforehand. The valence-band top and the gap of 5.74 eV are HSE06's by our DFT code for the crystal's own cell, whose atoms were relaxed likewise, but on a k-mesh and with its symmetry kept. That widened the gap by 0.03 eV.", "At each structure's end our DFT code searched for a lower electronic state, with the net spin free. The atoms were held in that search, so it can miss a state that is lower only once they have moved. For the states that count it found none more than 0.03 eV lower.", "With r²SCAN, VASP also relaxed the states that are stable or nearly so in a larger supercell, of 192 atoms whose images lie 14.3 Å apart, and corrected them likewise. That changed their energies by −0.01 eV at +1, +0.02 eV at 0 and +0.01 eV at −1. HSE06 wasn't run in that cell, and its energies at those charges are given the same changes. Any other charge takes the change of the nearest one that was repeated without a trapped carrier. Where its own hole is spread and not trapped, that state takes the change of the one without it.", "As the Fermi level rises through the gap, the defect's charge goes from +1 to −1. (+1/−1) lies 1.06 eV above the valence-band top and 4.67 eV below the conduction-band bottom. It takes more than one electron at once (negative U), and there the charge 0 lies 0.33 eV higher.", "Counting from the valence-band top, the study from r²SCAN's energies, in HSE06's gap of 5.71 eV on r²SCAN's structure, has (+1/0) at 0.87 eV; (0/−1) at 0.91 eV. That study's energy at a charge of 0 isn't plain r²SCAN's, whose self-interaction tends to spread a carrier. The trapped hole's energy is taken from its orbital, as calculated in the same structure without that carrier.", "At a charge of −1, it has 7 O at 2.06 to 2.34 Å, where Hf had 7 O at 2.04 to 2.26 Å. At a charge of +1, it has 7 O at 2.00 to 2.26 Å, where Hf had 7 O at 2.04 to 2.26 Å, and lies 0.3 Å off the site, and one O atom has moved 0.9 Å off its site, and two O have formed a bond of 1.45 Å.", "The defect's own relaxation in HSE06 gained 0.07 eV at +1, 0.02 eV at 0 and 0.01 eV at −1. With self-interaction taken out, the study in r²SCAN traps a hole 0.91 eV from the valence-band top, at a charge of 0. Methods can differ by half an eV or more on such a carrier, even on one structure.", "The following capture's numbers are only for information, and aren't settled, since one of its two states isn't counted as stable. At a charge of 0 the defect can capture an electron from the conduction-band bottom, which frees 5.00 eV. Of that relaxation, 0.33 eV is the correction for the cell's size, mostly for the ions' polarisation beyond it. The motion and its forces are only those within the cell. By the forces that set off that motion, the phonons' mean energy is 53 meV, and so the Huang–Rhys factor is 25. That makes the band 0.63 eV wide at half its height in the cold, and 0.72 eV at 300 K. The two states' parabolas cross 2.5 eV up, which is the classical barrier to capture without light. Any error in HSE06's gap passes into these energies. This capture is at the level (0/−1), 0.73 eV above the valence-band top and 5.00 eV below the conduction-band bottom. That isn't among the levels above, since the state at a charge of 0 misses being stable by 0.33 eV where it comes nearest. In that state, with one unpaired electron and 78% of the atoms' spin on one O, it has 7 O at 2.10 to 2.32 Å, where Hf had 7 O at 2.04 to 2.26 Å.", "Where Sc has a partly filled d or f shell, its levels are less sure, since its starting structures and spins come from semilocal functionals, and a hybrid too can misplace such a shell.", "HSE06 often makes so wide a gap too narrow, by a few tenths of an eV or, in the widest, by over 2 eV, so levels may lie further from one edge or both than is given, and one just inside the true gap may be missed."], "on DD-RSH-CAM": ["Our DFT code then relaxed the perfect cell and four of the defect's structures in DD-RSH-CAM, on the same lattice. The perfect cell's atoms moved by up to 0.06 Å, which gained 0.25 eV, and the defect's structures were given the same moves beforehand. The valence-band top and the gap of 6.72 eV are DD-RSH-CAM's by our DFT code for the crystal's own cell, whose atoms were relaxed likewise, but on a k-mesh and with its symmetry kept. That widened the gap by 0.06 eV. DD-RSH-CAM's share of exact exchange falls from 100% at short range to 20% at long range, which is the inverse of the crystal's electronic permittivity, and is half way between at 0.3 Å. Where a band edge is made of d levels whose shell isn't full, DD-RSH-CAM's gap can be far too wide: by 1 to 3 eV in the monoxides from MnO to NiO (Liu et al., 2020, J. Phys.: Condens. Matter 32, 015502). In our tests it is 0.7 eV too wide in TiO₂, whose shell is empty, and in LiCoO₂, whose cobalt has no moment, it is 6.5 eV where HSE06 gives 4.2.", "At each structure's end our DFT code searched for a lower electronic state, with the net spin free. The atoms were held in that search, so it can miss a state that is lower only once they have moved. For the states that count it found none more than 0.03 eV lower.", "With r²SCAN, VASP also relaxed the states that are stable or nearly so in a larger supercell, of 192 atoms whose images lie 14.3 Å apart, and corrected them likewise. That changed their energies by −0.01 eV at +1, +0.02 eV at 0 and +0.01 eV at −1. DD-RSH-CAM wasn't run in that cell, and its energies at those charges are given the same changes. Any other charge takes the change of the nearest one that was repeated without a trapped carrier. Where its own hole is spread and not trapped, that state takes the change of the one without it.", "As the Fermi level rises through the gap, the defect's charge goes from +1 to −1. (+1/−1) lies 1.75 eV above the valence-band top and 4.97 eV below the conduction-band bottom. It takes more than one electron at once (negative U), and there the charge 0 lies 0.18 eV higher.", "Counting from the valence-band top, the study from r²SCAN's energies, in HSE06's gap of 5.7 eV, has (+1/0) at 0.87 eV; (0/−1) at 0.91 eV. That puts (+1/0) 4.83 eV and (0/−1) 4.80 eV below HSE06's conduction-band bottom. That study's energy at a charge of 0 isn't plain r²SCAN's, whose self-interaction tends to spread a carrier. The trapped hole's energy is taken from its orbital, as calculated in the same structure without that carrier.", "At a charge of −1, it has 7 O at 2.06 to 2.38 Å, where Hf had 7 O at 2.04 to 2.30 Å. At a charge of +1, it has 7 O at 2.00 to 2.29 Å, where Hf had 7 O at 2.04 to 2.30 Å, and lies 0.3 Å off the site, and one O atom has moved 1.0 Å off its site, and two O have formed a bond of 1.44 Å.", "The defect's own relaxation in DD-RSH-CAM gained 0.09 eV at +1, 0.03 eV at 0 and 0.01 eV at −1. With self-interaction taken out, the study in r²SCAN traps a hole 0.91 eV from the valence-band top, at a charge of 0. Methods can differ by half an eV or more on such a carrier, even on one structure.", "The following capture's numbers are only for information, and aren't settled, since one of its two states isn't counted as stable. At a charge of 0 the defect can capture an electron from the conduction-band bottom, which frees 5.15 eV. The atoms then move, by 3.0 amu^½ Å in mass-weighted distance, and give 1.43 eV to phonons, so the emission peaks at 3.72 eV. Of that relaxation, 0.34 eV is the correction for the cell's size, mostly for the ions' polarisation beyond it. The motion and its forces are only those within the cell. By the forces that set off that motion, the phonons' mean energy is 53 meV, and so the Huang–Rhys factor is 27. That makes the band 0.65 eV wide at half its height in the cold, and 0.74 eV at 300 K. The two states' parabolas cross 2.4 eV up, which is the classical barrier to capture without light. Any error in DD-RSH-CAM's gap passes into these energies. This capture is at the level (0/−1), 1.57 eV above the valence-band top and 5.15 eV below the conduction-band bottom. That isn't among the levels above, since the state at a charge of 0 misses being stable by 0.18 eV where it comes nearest. In that state, with one unpaired electron and 83% of the atoms' spin on one O, it has 7 O at 2.09 to 2.35 Å, where Hf had 7 O at 2.04 to 2.30 Å.", "Where Sc has a partly filled d or f shell, its levels are less sure, since its starting structures and spins come from semilocal functionals, and a hybrid too can misplace such a shell."]}, "run_times": ["HSE06 single point, with a search for lower states, in our DFT code, 2 runs (96 atoms): 290 to 774 s each on 8 vCPUs (AMD EPYC).", "HSE06 relaxation, with a search for lower states, in our DFT code, 5 runs (96 atoms): 505 to 2,867 s each on 8 vCPUs (AMD EPYC, Intel Xeon).", "HSE06 band edges of the host in our DFT code (12 atoms): 17 s on 16 vCPUs (AMD EPYC).", "HSE06 relaxation of the host's own cell in our DFT code (12 atoms): 60 s on 8 vCPUs (Intel Xeon).", "HSE06 band edges of the host in our DFT code (12 atoms): 54 s on 8 vCPUs (Intel Xeon).", "DD-RSH-CAM single point, with a search for lower states, in our DFT code, 2 runs (96 atoms): 660 to 1,252 s each on 8 vCPUs (AMD EPYC, Intel Xeon).", "DD-RSH-CAM relaxation, with a search for lower states, in our DFT code, 5 runs (96 atoms): 1,147 to 7,381 s each on 8 vCPUs (AMD EPYC, Intel Xeon).", "DD-RSH-CAM band edges of the host in our DFT code (12 atoms): 31 s on 16 vCPUs (AMD EPYC).", "DD-RSH-CAM relaxation of the host's own cell in our DFT code (12 atoms): 119 s on 8 vCPUs (AMD EPYC).", "DD-RSH-CAM band edges of the host in our DFT code (12 atoms): 67 s on 8 vCPUs (AMD EPYC).", "HSE06 single point of a reference in our DFT code, 2 runs (2 atoms): 34 to 61 s each on 8 vCPUs (AMD EPYC).", "r²SCAN single point, with a search for lower states, in our DFT code, 4 runs (96 atoms): 56 to 123 s each on 8 vCPUs (AMD EPYC, Intel Xeon).", "r²SCAN single point of a reference in our DFT code, 2 runs (2 atoms): 7 to 11 s each on 8 vCPUs (AMD EPYC)."]}